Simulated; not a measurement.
{"formula": "YPSe3S", "space_group": "P-1", "property": "Seebeck coefficient against doping and temperature", "of": {"carriers": "holes"}, "method": {"name": "Boltzmann equation at a constant relaxation time, on r²SCAN's bands with spin–orbit coupling and without rVV10", "program": "The DFT code and BoltzTraP2 26.3.1", "known_error": "In our only tests with gaps over 1 eV in r²SCAN, on three oxides and TiCoSb, whose gaps reach 2.2 eV, it fell short of all 14 measured coefficients, typically by a third."}, "notes": ["BoltzTraP2 interpolated the bands from 277 k-points that symmetry leaves distinct, and misses further points near the edges by about 1 meV.", "Each mass is that of one parabolic band with as many holes and the same conductivity or Seebeck coefficient.", "The values without an axis are for grains of all orientations side by side. In so low a symmetry the axes are the conductivity's principal ones, which are found anew at each doping and temperature.", "While one sign of carrier conducts, the coefficient depends on how the relaxation time changes with energy, and not on its length. The second set of values has scattering in proportion to the density of states, which in doped crystals missed measurements by more, nearly always falling short, and sometimes had the wrong sign.", "Doping only moves the Fermi level in the static crystal's bands, which is crude at 10²¹ per cm³. Phonon drag and polarons are left out, and whether the crystal can be so doped or so heated isn't calculated.", "The remaining notes are on the crystal's structure and ground state.", "The gap in r²SCAN+rVV10 is typically 20 to 30% too narrow, by our tests."], "caution": "Some of these results are doubtful; see the notes after them.", "values": {"net_doping_per_cm3": [1e+18, 1e+19, 1e+20, 1e+21], "seebeck_coefficient_microvolt_per_K": {"300 K": [609, 411, 220, 74], "600 K": [704, 506, 310, 136], "900 K": [758, 560, 363, 176]}, "seebeck_coefficient_with_scattering_by_density_of_states_microvolt_per_K": {"300 K": [557, 359, 168, 32], "600 K": [644, 446, 250, 77], "900 K": [698, 500, 303, 118]}, "seebeck_coefficient_by_axis_microvolt_per_K": {"best conducting": {"300 K": [613, 416, 225, 75], "600 K": [708, 510, 314, 137], "900 K": [761, 563, 366, 178]}, "second": {"300 K": [591, 393, 201, 67], "600 K": [687, 489, 294, 124], "900 K": [743, 545, 348, 163]}, "third": {"300 K": [638, 439, 239, 84], "600 K": [720, 522, 325, 152], "900 K": [776, 578, 381, 195]}}, "conductivity_over_relaxation_time_1e18_per_ohm_m_s": {"300 K": [0.022, 0.22, 2.1, 15], "600 K": [0.016, 0.16, 1.6, 13], "900 K": [0.013, 0.13, 1.3, 11]}, "conductivity_over_relaxation_time_by_axis_1e18_per_ohm_m_s": {"best conducting": {"300 K": [0.043, 0.43, 4.2, 33], "600 K": [0.034, 0.34, 3.3, 28], "900 K": [0.028, 0.28, 2.7, 24]}, "second": {"300 K": [0.018, 0.18, 1.6, 9.7], "600 K": [0.012, 0.12, 1.1, 8.4], "900 K": [0.0085, 0.085, 0.83, 7.0]}, "third": {"300 K": [0.0041, 0.041, 0.42, 3.3], "600 K": [0.0037, 0.037, 0.36, 3.2], "900 K": [0.0031, 0.031, 0.31, 2.9]}}, "undoped_seebeck_coefficient_microvolt_per_K": {"900 K": -291}, "undoped_seebeck_coefficient_with_scattering_by_density_of_states_microvolt_per_K": {"900 K": -681}, "undoped_seebeck_coefficient_by_axis_microvolt_per_K": {"best conducting": {"900 K": -229}, "second": {"900 K": -798}, "third": {"900 K": 417}}, "undoped_conductivity_over_relaxation_time_1e18_per_ohm_m_s": {"900 K": 0.00016}, "undoped_conductivity_over_relaxation_time_by_axis_1e18_per_ohm_m_s": {"best conducting": {"900 K": 0.00031}, "second": {"900 K": 0.00012}, "third": {"900 K": 5.5e-05}}, "undoped_carriers_of_each_sign_per_cm3": {"900 K": 4500000000000000.0}, "fermi_level_below_the_valence_band_top_eV": {"300 K": [-0.13, -0.07, 0.0, 0.11], "600 K": [-0.31, -0.19, -0.07, 0.09], "900 K": [-0.52, -0.34, -0.16, 0.05]}, "conductivity_mass_in_electron_masses": {"300 K": [1.3, 1.3, 1.4, 1.8], "600 K": [1.7, 1.7, 1.8, 2.1], "900 K": [2.2, 2.2, 2.2, 2.5]}, "seebeck_mass_in_electron_masses": {"300 K": [2.4, 2.4, 2.4, 2.5], "600 K": [2.6, 2.6, 2.6, 2.7], "900 K": [2.6, 2.6, 2.6, 2.6]}, "highest_power_factor_over_relaxation_time_1e10_W_per_m_K2_s": {"300 K": 11, "600 K": 25, "900 K": 35}, "doping_at_that_power_factor_per_cm3": {"300 K": 2e+20, "600 K": 7e+20, "900 K": 1e+21}, "seebeck_coefficient_at_that_power_factor_microvolt_per_K": {"300 K": 154, "600 K": 159, "900 K": 176}, "gap_of_these_bands_eV": 1.8}, "structure": {"cell": {"a": 6.612, "b": 6.849, "c": 7.009, "alpha": 83.98, "beta": 87.41, "gamma": 83.88}, "sites": [["Y", "2i", 0.2085, 0.2059, 0.0681], ["P", "2i", 0.3083, 0.7673, 0.7967], ["Se", "2i", 0.0928, 0.0353, 0.7312], ["Se", "2i", 0.1133, 0.532, 0.7531], ["Se", "2i", 0.3833, 0.7647, 0.104], ["S", "2i", 0.438, 0.2462, 0.3716]], "relaxed_in": "r²SCAN+rVV10", "starting_structure": "a calculated one from the Open Quantum Materials Database"}, "ground_state": {"method": "r²SCAN+rVV10", "program": "dft", "energy_above_hull_meV_per_atom": 11, "magnetic_order": "none"}, "notes_on_the_results": {"notes": ["The bands have a gap of 1.80 eV, against a gap of 1.82 eV without spin–orbit coupling.", "Within 0.3 eV of their top, the valence bands have maxima at Γ (one valley), at a point near k = (0.45, 0, −0.12) (one valley, 0.15 eV lower), at the zone-boundary point k = (0, 0, 0.5) (one valley, 0.17 eV lower) and at the zone-boundary point k = (0.5, 0, 0) (one valley, 0.20 eV lower). Here k is in the reciprocal axes of the conventional cell. Valleys with a barrier of under 15 meV between them count as one.", "The undoped values hang on the gap, and the coefficient above all on the assumption that electrons and holes have the same relaxation time. At 900 K they hold only for a perfect crystal, since a real one's defects can outnumber so few carriers. At 900 K the coefficient can be tens of μV/K off, since the sums count no state over 18 kT from the Fermi level. At 300 and 600 K the gap is too wide for the sums to give them.", "The highest power factor is sought among the dopings of 10¹⁷ to 10²¹ per cm³ that give the coefficient the carriers' own sign, and leave the Fermi level within 0.5 eV of the gap. At 900 K it is still rising at one of those limits.", "The remaining notes are on the crystal's structure and ground state.", "Another structure of this formula, one from OQMD in space group P-1 too but with its atoms arranged differently, lies 10 meV per atom below the crystal."]}, "run_times": {"this_property": ["r²SCAN single point (12 atoms, 36 k-points): 13 s on 4 vCPUs (AMD EPYC).", "r²SCAN single point (12 atoms, 140 k-points): 11 s on 16 vCPUs (AMD EPYC).", "r²SCAN single point with band energies, 2 runs (12 atoms, 36 k-points): 8 s (bands at 53 k-points) and 17 s (bands at 125 k-points) on 16 vCPUs (AMD EPYC).", "r²SCAN single point with band energies (12 atoms, 36 k-points, bands at 30 k-points): 19 s on 4 vCPUs (AMD EPYC).", "r²SCAN+SOC single point with band energies, 3 runs (12 atoms, 36 k-points): from 27 s (bands at 21 k-points) to 1.9 min (bands at 221 k-points) on 16 vCPUs (Intel Xeon), summing to 3.2 min.", "BoltzTraP2, band interpolation and Boltzmann transport (12 atoms, 11 bands, 277 irreducible k-points): 5 s on 4 vCPUs (Intel Xeon).", "BoltzTraP2, band interpolation and search for valleys (12 atoms, 11 bands, 277 irreducible k-points): 3 s on 4 vCPUs (Intel Xeon).", "Together these used 64 vCPU-minutes."]}}